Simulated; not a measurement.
{"series": "Thermal ALD from Mo(PF3)6 and NH3 and then H2", "what_changes": "the film or its face", "about": "These values are gathered from the members' own records, and the series may have further members that aren't given here. A pair of members is compared in the methods that have both. The methods disagree on it if two put it in opposite orders, each by more than any stated margin, and it's otherwise too close to tell if one is within that margin. Signs are counted likewise. A percentage is null where the mean size is within the margin. Agreement between methods doesn't show that they're right.", "quantities": [{"quantity": "the width of the film's window of self-limited growth up to 400 °C, in K (25 for each temperature in it)", "methods_and_checks": ["Our own mean-field simulations of thermal ALD on one face of the film, every 25 °C from 50 to 650 °C, with rate constants from plane-wave DFT: rev-vdW-DF2's structures and vibrations, and each functional's single points. Doses are 10 Pa of the precursor for 2 s and 100 Pa of each co-reactant for 10 s. optB88-vdW is close kin to rev-vdW-DF2, and RPBE has no dispersion, which can give a molecule a false barrier to landing. The model has only the film's own surface and buries free carbon only where a quantity says so, so it can miss the decomposition that ends a real window. It assumes that by-products never return, so that an uphill cycle can run, that a dose of Si or B limits itself, and that just one layer of a compound film can react in a cycle, and mixes freely. It also assumes that H and a co-reactant's own species don't crowd the precursor's, though in DFT's layers they do. Many windows rest on that, so a note gives rev-vdW-DF2's value with shared crowding where it differs. Each cycle has its own list of steps, whose choice can change a carbon-bearing precursor's growth hundreds of times, and decide whether there is any. A full layer can jam, since a step's products need their whole size in it, which can give a false lack of growth. Growth can be very sensitive to those sizes: making one residue 7% smaller cut one cycle's a hundredfold, and giving fragments that differ only in H their own sizes, in place of one, moved some onsets by over 200 K, in several functionals alike. Growth counts as the film's where it's near its composition, the precursor doesn't go on depositing with its residues, and no one foreign solid stays favoured, with over one atom a nm² of its foreign elements on the face, through all the doses (in unlimited growth, the precursor's) of the last cycle, or of most of the last ones where they swing. One usually is after some dose, so a real film may be impure. Growth doesn't count as self-limited where a longer dose of the precursor, or of a co-reactant with Al or Zn, was found to raise the deposit steeply, to several layers. All four functionals put every checked deposition from a halide, a carbonyl or RuO4 too far uphill, by about half of its enthalpy's mean size, so a lack of growth, or etching, may be false even where they agree. This model missed our pass mark against published processes (70% of each outcome right, and temperatures within 50 K, better than guessing their median and 75% in order). So did an earlier version, whose cases guided its changes. It ran at its own doses, on flat faces, and is fitted to no case, but wasn't built blind to any. Growth counted, self-limited or not, at any temperature that the paper tried, unless one foreign solid stayed favoured. The figures are rev-vdW-DF2's. Its new cases are too few for a pass. Of 6 processes that grew the metal, it grew it in 3, but all of those are just old cases with one more dose. In 6 that grew an oxide or a nitride, it grew no metal, but nothing else either. For 7 precursors, its temperatures of decomposition were a mean 219 K from the published ones (42% of the absolute temperature; +162 K with its sign), or 120 K (23%; +40 K) if their carbon can become graphite, against 85 K for guessing their median. Many of the published ones are only upper bounds, and one is disputed. On the old cases, which are no test of the changes, it grew the metal in 19 of the 24 that did (RPBE in 4, and rev-vdW-DF2 in 2 if every adsorbate crowds every other), and wrongly in 3 of the 11 that didn't. It was off by 78 K (16%; +58 K) in 18 lowest reported temperatures of growth, against 47 K for guessing, and by 267 K (50%; +255 K) in 8 of decomposition, or 126 K (24%; +37 K) with graphite, against 86 K. Temperatures outside 50 to 650 °C count as those ends, and without graphite 9 of the 15 precursors didn't decompose below 650 °C. Most of the processes that grew the metal burn the ligands of Ru, Rh or Ir, and none confirms the model's growth from a chloride, or of a silicide or an aluminide. The model also missed our pass mark on published processes for Co, Cu, Ni, Pt, W and four nitrides, with no silicide or aluminide among them. They were listed beforehand, but the model was then changed after runs on closely related cycles, and a few weren't calculated. In rev-vdW-DF2 it grew the metal in 13 of 15 that did (7 if every adsorbate crowds every other, and 4 in RPBE), though two of those were only a Cu precursor's own decomposition. The count stayed at 13 until more of nitrogen's steps were added, which made it 14, but that came after these results had been seen, so the gain is no test. It grew the metal in just 2 of 12 more that had been set aside as poorer tests. It grew a conducting nitride in 2 of 10 that did, and only from 450 °C. Of 28 that gave an oxide, another nitride or nothing, it wrongly grew the conductor in 11 (4 with that crowding), and nothing in 14. With O₂ or O₃ as the only co-reactant, all 12 processes of Co, Cu, Ni and W really gave oxides, but it gave the metal in 7. It was off by a mean 122 K (23% of the absolute temperature; +89 K with its sign) in 11 lowest reported temperatures of growth, most of all on the nitrides, against 79 K for guessing their median. In 11 temperatures of decomposition, many only bounds and none on Cu or Ni, it was off by 264 K (51%; +264 K), or 135 K (26%; +84 K) with graphite, against 66 K. Those figures count as 650 °C the 2 that didn't grow below that, and the 7 that didn't decompose (1 with graphite)."], "members": [{"member": "Mo(110)", "rev-vdW-DF2": 0.0, "r²SCAN+rVV10": 0.0, "optB88-vdW": 0.0, "RPBE": 0.0}, {"member": "β-Mo₂N(001)", "note": "On a nitride the model has only some of the states through which a real cycle may run, and the metal has to lose its halogens and organic ligands before it joins the film. That can decide the outcome, so a lack of growth may be false. Near or below the simulated amounts of N*, DFT's layers rebuild the face or react, so their saturation is unsure, and a real face may go on reacting.", "rev-vdW-DF2": 0.0, "r²SCAN+rVV10": 0.0, "optB88-vdW": 0.0, "RPBE": 0.0}], "agreement": {"margin": 25.0, "all methods but RPBE": {"on_each_member's_sign": {"agree": 0, "disagree": 0, "too_close_to_tell": 2}, "on_each_pair's_order": {"agree": 0, "disagree": 0, "too_close_to_tell": 1}}, "all methods": {"on_each_member's_sign": {"agree": 0, "disagree": 0, "too_close_to_tell": 2}, "on_each_pair's_order": {"agree": 0, "disagree": 0, "too_close_to_tell": 1}}, "r²SCAN+rVV10 against rev-vdW-DF2": {"on_each_member's_sign": {"agree": 0, "disagree": 0, "too_close_to_tell": 2}, "on_each_pair's_order": {"agree": 0, "disagree": 0, "too_close_to_tell": 1}, "mean_difference": 0.0, "mean_absolute_difference_as_percent_of_the_mean_size": null, "mean_absolute_difference_in_changes_between_members_as_percent_of_their_mean_size": null}, "optB88-vdW against rev-vdW-DF2": {"on_each_member's_sign": {"agree": 0, "disagree": 0, "too_close_to_tell": 2}, "on_each_pair's_order": {"agree": 0, "disagree": 0, "too_close_to_tell": 1}, "mean_difference": 0.0, "mean_absolute_difference_as_percent_of_the_mean_size": null, "mean_absolute_difference_in_changes_between_members_as_percent_of_their_mean_size": null}, "RPBE against rev-vdW-DF2": {"on_each_member's_sign": {"agree": 0, "disagree": 0, "too_close_to_tell": 2}, "on_each_pair's_order": {"agree": 0, "disagree": 0, "too_close_to_tell": 1}, "mean_difference": 0.0, "mean_absolute_difference_as_percent_of_the_mean_size": null, "mean_absolute_difference_in_changes_between_members_as_percent_of_their_mean_size": null}}}]}